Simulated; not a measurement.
{"formula": "HgV4Te8", "space_group": "F-43m", "property": "magnetic ground state among collinear orders", "method": {"name": "r²SCAN+rVV10", "program": "dft", "known_error": "On metals of V to Ni other than oxides and halides in our tests, it told rightly whether a magnet has a net moment or is an antiferromagnet in 82 of 96, made strong magnets' net moments 14% too large on average, and gave moments to 13 of 22 that have no magnetic order. Its competing phases and elements may have used any of our builds. Put on one zero, their energies agreed within 0.13 meV per atom in nine of ten, but about one magnetic run in fifty ended in another state."}, "notes": ["The moments are spins alone, and a site's is that within a sphere whose radius is about 0.4 of its atom's shortest bond.", "A label such as Te1 counts that element's sites, in the structure's order.", "The values with spin–orbit coupling rest on a further run, with no atom moved and the spins started along c. All the others leave it out.", "The polarisation is averaged over about 0.1 eV.", "Moments that are too large can reverse the polarisation's sign, as they do in iron.", "In our tests, without rVV10, r²SCAN made most magnetic metals' net moments too large, a few by over half. A weak moment can be several times too large, and even a large one may not be real."], "caution": "Some of these results are doubtful; see the notes after them.", "structure": {"cell": {"a": 11.159}, "sites": [["Hg", "4a", 0, 0, 0], ["V", "16e", 0.3916, 0.3916, 0.3916], ["Te", "16e", 0.1413, 0.1413, 0.1413], ["Te", "16e", 0.6295, 0.6295, 0.6295]], "relaxed_in": "r²SCAN+rVV10", "starting_structure": "a calculated one from the Alexandria database"}, "values": {"magnetic_order": "ferromagnetic", "kind_of_order_is_decided_in_this_method": true, "net_moment_μB_per_formula_unit": 6.15, "magnetisation_T": 0.21, "site_moments_μB": {"V": 1.79, "Te1": -0.15, "Te2": -0.17}, "spin_polarisation_at_fermi_level_percent": 90, "with_spin_orbit": {"sizes_of_spin_moments_μB": {"V": 1.81, "Te": 0.15}, "net_spin_moment_μB_per_formula_unit": 6.36}, "without_it_on_the_same_k_points": {"sizes_of_spin_moments_μB": {"V": 1.78, "Te": 0.16}, "net_spin_moment_μB_per_formula_unit": 6.09}, "list_of_orders": [{"order": "parallel spins", "energy_meV_per_magnetic_atom": 0}, {"order": "spins opposed in none of the V–V pairs at 3.42 Å, half at 4.47 Å and half at 6.85 Å", "energy_meV_per_magnetic_atom": 15.2}, {"order": "spins opposed in none of the V–V pairs at 3.42 Å, 2/3 at 4.47 Å and 2/3 at 6.85 Å", "energy_meV_per_magnetic_atom": 21}, {"order": "spins opposed in 2/3 of the V–V pairs at 3.42 Å, none at 4.47 Å and 2/3 at 6.85 Å", "energy_meV_per_magnetic_atom": 161}]}, "ground_state": {"method": "r²SCAN+rVV10", "program": "dft", "energy_above_hull_meV_per_atom": 51}, "notes_on_the_results": {"notes": ["By their coarse meshes of k-points, the list's energies can be several meV off.", "One spin's valence bands overlap the other's conduction bands, or nearly do, so the crystal isn't a half-metal. For that and for its polarisation, the Fermi level is found with no smearing, since smearing would put it beyond both of those edges.", "This is the lowest state found from 15 collinear starts. The list's distances and energies, per V, are from rougher runs with fewer k-points, on the structure relaxed from parallel spins. With the two compared states relaxed and with the full k-points, the best other state lies 13.7 meV per V higher. The list leaves out further states, from +190 up.", "The majority spin has a gap of 0.49 eV, with the Fermi level within 0.05 eV of its upper edge."]}}